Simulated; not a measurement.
{"material": "α-In₂Se₃-type Al₂Te₃ (fourfold side up) on α-In₂Se₃-type Al₂Te₃ (fourfold side down), parallel", "series": ["One layer on α-In₂Se₃-type Al₂Te₃ (fourfold side down), parallel, on a common lattice: the upper layer changes", "α-In₂Se₃-type Al₂Te₃ (fourfold side up) on one layer, parallel, on a common lattice: the lower layer changes", "Bilayers of one compound, of α-In₂Se₃'s type, with a centre of inversion: the compound changes"], "method": "Plane-wave PAW DFT in VASP, with static nuclei and a dipole correction, for a free-standing stack. It's relaxed in r²SCAN+rVV10 at 380 eV and 12×12 k-points, and again in each of rev-vdW-DF2, optB86b-vdW and LDA, on that method's own lattice. The lattice is the lone layer's. HSE06-D3(BJ) gives single points on the r²SCAN+rVV10 structures, at 350 eV and 6×6 k-points. Levels are generalised Kohn–Sham ones, on the mesh and the lines of symmetry, or for HSE06 on its mesh and at the main method's edges and valleys. Spin–orbit coupling is left out unless it's named, and starts with spin were tried in r²SCAN+rVV10. Each layer's type of structure is assumed, and it may never have been made in that form. The whole upper layer is shifted along the cell's long diagonal, and at each shift only its mean place in the plane is held. Each stacking keeps its symmetry, which in the hollows is threefold. Barriers and stresses are read from a Fourier series through those energies and slopes. Real bilayers switch by moving their walls, so the barrier gives no coercive field. The FFT grids are set by hand, so that compared runs share them, and VASP warns wherever one is under its accurate size.", "definitions": "In the eclipsed stacking the facing anions lie over each other, and the hollow ones are a third and two thirds of the cell's long diagonal from it. A stacking's letters are its planes' sites from the bottom, with capitals for the anions and a space between layers. Two layers are parallel if the sites run the same way from the first plane of each to its second. The binding energy is against the layers alone on the same lattice, per area of one interface, and a spacing is between the facing planes of atoms.", "known_errors": ["Against measurements, r²SCAN+rVV10's mean absolute error, as a share of their mean, is 16% for the steps of BN's and four dichalcogenides' parallel stacks of 2 to 6 layers (chiefly Wang et al., arXiv:2108.07659, and Cao et al., arXiv:2407.20303; 14 values, mostly too low; 18% in changes between like cases, with 13 of 16 the right way; mark met); 2.8% for a BN bilayer's steps up to 1.7 GPa (arXiv:2609.30491; 5 values, mostly too high; 13% in changes between like cases, with 10 of 10 the right way; mark met); 6% for the splittings at K between the layers of WSe₂ (2 values; 36% in changes between like cases, with 1 of 1 the right way; mark met); 7% for bilayers' shear modes (10 values, mostly too low; 29% in changes between like cases, with 4 of 4 the right way; mark met); 6% for their breathing modes (7 values, mostly too low; 48% in changes between like cases, with 5 of 5 the right way; mark met); 51% for a shear wall's width in WS₂ (Weston et al., arXiv:1911.12664, who don't define it; 1 value, too high; mark missed); 0.3% for hexagonal layers' lattice constants, against their bulk crystals' (11 values, mostly too high; 2.2% in changes between like cases, with 53 of 53 the right way; mark met); 1.6% for the distances between layers' middles, against their bulk crystals' (13 values, mostly too high; 3.4% in changes between like cases, with 67 of 67 the right way; mark met). The marks are our own, and were set beforehand.", "Barriers and binding energies weren't checked against measurements. In an early sample of these bilayers, the bridge's energy differs from the RPA's by 6% (40 cases, and 30% at worst) in r²SCAN+rVV10, and by 77% (40 cases, mostly above, and 124% at worst) in HSE06-D3(BJ). Neither the RPA nor HSE06-D3(BJ) has its own spacings, on which that energy depends steeply.", "The LDA has no long-range dispersion. Its binding energies in an early sample of bilayers differ from r²SCAN+rVV10's by 34% (144 cases, mostly below, and 50% at worst).", "In an early sample, Quantum ESPRESSO differs from VASP by 7% (47 cases, mostly below, and at worst −9.9 against +1.9 mV) in the step, and 11% (56 cases, mostly below, and 18% at worst) in the bridge's energy. Each such percentage is the sum of the differences' sizes over the sum of the values'. A later case can differ by more than the sample's worst.", "A Janus layer's own step differs between the codes through Quantum ESPRESSO's potentials, which were made for PBE. In one MoSSe layer its step is 11% under VASP's with PseudoDojo's and 5% over with SG15's, while harder potentials move VASP's by under 2%.", "Band edges and gaps weren't checked against measurements. These methods' gaps, HSE06's included, are usually under a free layer's quasiparticle gap.", "Sliding needn't be the easiest way out of a hollow, since a layer of this type can also change into its β form. "], "layers_from_the_bottom": [{"layer": "α-In₂Se₃-type Al₂Te₃ (fourfold side down)", "structure": "of α-In₂Se₃'s type", "r²SCAN+rVV10": {"own_lattice_constant_A": 4.085, "strain_percent": 0.0, "size_of_its_own_step_V": 1.431}}, {"layer": "α-In₂Se₃-type Al₂Te₃ (fourfold side up)", "structure": "of α-In₂Se₃'s type", "r²SCAN+rVV10": {"own_lattice_constant_A": 4.085, "strain_percent": 0.0, "size_of_its_own_step_V": 1.431}}], "symmetry": "The pair has a centre of inversion at every shift, so no stacking has a dipole, and it isn't a sliding ferroelectric.", "lattice_constant_A": {"r²SCAN+rVV10": 4.085, "rev-vdW-DF2": 4.094, "optB86b-vdW": 4.09, "LDA": 4.035}, "binding_energy_in_the_lower_hollow_meV_per_A2": {"r²SCAN+rVV10": 16.04, "LDA": 11.13}, "stackings": {"first hollow": {"sites": "AbBcA BcAaB", "spacing_A": {"r²SCAN+rVV10": 3.502, "rev-vdW-DF2": 3.318, "optB86b-vdW": 3.322, "LDA": 3.185}, "upward_force_left_on_the_upper_layer_eV_per_A_per_cell": {"HSE06-D3(BJ)": -0.141}, "shear_mode_of_rigid_layers_per_cm": {"r²SCAN+rVV10": 11.9, "optB86b-vdW": 13.6, "LDA": 14.6}, "breathing_mode_of_rigid_layers_per_cm": {"r²SCAN+rVV10": 19.8, "rev-vdW-DF2": 21.1, "optB86b-vdW": 21.1, "LDA": 21.8}, "gap_eV": {"r²SCAN+rVV10": 1.076, "rev-vdW-DF2": 0.759, "rev-vdW-DF2 with spin–orbit coupling": 0.682, "optB86b-vdW": 0.776, "LDA": 0.655, "HSE06": 1.364}, "valence_and_conduction_edges_against_the_vacuum_above_eV": {"r²SCAN+rVV10": [-4.401, -3.324], "rev-vdW-DF2": [-4.414, -3.656], "rev-vdW-DF2 with spin–orbit coupling": [-4.343, -3.661], "optB86b-vdW": [-4.365, -3.59], "LDA": [-4.34, -3.685], "HSE06": [-4.564, -3.2]}, "their_places": {"r²SCAN+rVV10": ["0.30 of the way from Γ to M, with 50% and 50% on the layers from the bottom", "0.87 of the way from Γ to M, with 50% and 50% on the layers from the bottom"], "rev-vdW-DF2 with spin–orbit coupling": ["0.26 of the way from Γ to M, with 50% and 50% on the layers from the bottom", "0.87 of the way from Γ to M, with 50% and 50% on the layers from the bottom"], "HSE06": ["0.30 of the way from Γ to M, with 50% and 50% on the layers from the bottom", "0.87 of the way from Γ to M, with 50% and 50% on the layers from the bottom"]}}, "second hollow": {"sites": "AbBcA CaBbC", "energy_over_the_first_hollow_meV_per_cell": {"r²SCAN+rVV10": 10.27, "LDA": 20.43, "HSE06-D3(BJ)": 16.47}, "spacing_A": {"r²SCAN+rVV10": 3.555, "rev-vdW-DF2": 3.44, "optB86b-vdW": 3.442, "LDA": 3.314}, "upward_force_left_on_the_upper_layer_eV_per_A_per_cell": {"HSE06-D3(BJ)": -0.125}, "shear_mode_of_rigid_layers_per_cm": {"r²SCAN+rVV10": 10.6, "optB86b-vdW": 11.0, "LDA": 11.4}, "breathing_mode_of_rigid_layers_per_cm": {"r²SCAN+rVV10": 20.7, "rev-vdW-DF2": 21.1, "optB86b-vdW": 21.1, "LDA": 21.7}, "gap_eV": {"r²SCAN+rVV10": 1.002, "rev-vdW-DF2": 0.679, "rev-vdW-DF2 with spin–orbit coupling": 0.616, "optB86b-vdW": 0.701, "LDA": 0.573, "HSE06": 1.294}, "valence_and_conduction_edges_against_the_vacuum_above_eV": {"r²SCAN+rVV10": [-4.395, -3.394], "rev-vdW-DF2": [-4.407, -3.727], "rev-vdW-DF2 with spin–orbit coupling": [-4.347, -3.731], "optB86b-vdW": [-4.358, -3.658], "LDA": [-4.331, -3.758], "HSE06": [-4.559, -3.265]}, "their_places": {"r²SCAN+rVV10": ["0.30 of the way from Γ to M, with 50% and 50% on the layers from the bottom", "M, with 50% and 50% on the layers from the bottom"], "rev-vdW-DF2 with spin–orbit coupling": ["0.26 of the way from Γ to M, with 50% and 50% on the layers from the bottom", "M, with 50% and 50% on the layers from the bottom"], "HSE06": ["0.30 of the way from Γ to M, with 50% and 50% on the layers from the bottom", "M, with 50% and 50% on the layers from the bottom"]}}, "bridge": {"sites": "midway between the hollows", "energy_over_the_first_hollow_meV_per_cell": {"r²SCAN+rVV10": 23.05, "LDA": 31.65, "HSE06-D3(BJ)": 42.56}, "spacing_A": {"r²SCAN+rVV10": 3.672, "LDA": 3.407}, "upward_force_left_on_the_upper_layer_eV_per_A_per_cell": {"HSE06-D3(BJ)": -0.127}}, "eclipsed": {"sites": "AbBcA AbCcA", "energy_over_the_first_hollow_meV_per_cell": {"r²SCAN+rVV10": 90.33, "LDA": 94.12, "HSE06-D3(BJ)": 165.03}, "spacing_A": {"r²SCAN+rVV10": 4.304, "rev-vdW-DF2": 4.159, "optB86b-vdW": 4.155, "LDA": 4.111}, "upward_force_left_on_the_upper_layer_eV_per_A_per_cell": {"HSE06-D3(BJ)": -0.096}}}, "sliding_between_the_hollows": {"methods_agree_on_the_lower_hollow": "yes", "barrier_from_the_lower_hollow_meV_per_cell": {"r²SCAN+rVV10": 23.59, "LDA": 33.35}, "barrier_from_the_lower_hollow_meV_per_A2": {"r²SCAN+rVV10": 1.633, "LDA": 2.365}, "barrier_from_the_higher_hollow_meV_per_cell": {"r²SCAN+rVV10": 13.32, "LDA": 12.91}, "largest_shear_stress_out_of_the_lower_hollow_MPa": {"r²SCAN+rVV10": 309.0, "LDA": 430.0}}, "r²SCAN+rVV10_along_the_long_diagonal": {"shift_from_the_eclipsed_stacking_A": [0.0, 1.179, 2.358, 2.948, 3.537, 4.127, 4.717, 5.896], "energy_meV_per_cell": [90.33, 53.89, 0.0, 10.99, 23.05, 18.64, 10.27, 57.32], "spacing_A": [4.304, 3.86, 3.502, 3.543, 3.672, 3.651, 3.555, 3.949]}, "r²SCAN+rVV10_structure_in_the_first_hollow": {"cell_A": [[3.5375, -2.0424, 0.0], [3.5375, 2.0424, 0.0], [0.0, 0.0, 31.0]], "fractional_positions": {"Te": "0.0000 0.0000 0.2224; 0.3333 0.3333 0.3446; 0.0000 0.0000 0.4435; 0.3333 0.3333 0.5565; 0.0000 0.0000 0.6554; 0.3333 0.3333 0.7776", "Al": "0.3333 0.3333 0.2626; 0.6667 0.6667 0.3993; 0.6667 0.6667 0.6007; 0.0000 0.0000 0.7374"}}, "run_times": ["r²SCAN+rVV10 relaxation in VASP, 3 runs (5 atoms): 109 to 354 s each on 8 vCPUs (AMD EPYC, Intel Xeon).", "r²SCAN+rVV10 relaxation in VASP, 3 runs (10 atoms): 405 to 749 s each on 16 vCPUs (Intel Xeon).", "r²SCAN+rVV10 relaxation in VASP, 6 runs (10 atoms): 571 to 723 s each on 32 vCPUs (AMD EPYC).", "r²SCAN+rVV10 single point and bands in VASP, 2 runs (10 atoms): 118 to 149 s each on 32 vCPUs (AMD EPYC, Intel Xeon).", "r²SCAN+rVV10 single points in VASP, 2 runs (10 atoms): 646 to 909 s each on 16 vCPUs (AMD EPYC).", "rev-vdW-DF2 relaxation in VASP, 5 runs (5 to 10 atoms): 62 to 349 s each on 8 vCPUs (AMD EPYC, Intel Xeon).", "rev-vdW-DF2 relaxation in VASP, 5 runs (10 atoms): 308 to 466 s each on 16 vCPUs (AMD EPYC).", "rev-vdW-DF2 single point and bands in VASP, 2 runs (10 atoms): 129 to 135 s each on 16 vCPUs (AMD EPYC).", "rev-vdW-DF2 single point and bands with spin–orbit coupling in VASP, 2 runs (10 atoms): 339 to 449 s each on 32 vCPUs (AMD EPYC, Intel Xeon).", "rev-vdW-DF2 single points in VASP, 2 runs (10 atoms): 683 to 690 s each on 8 vCPUs (AMD EPYC).", "optB86b-vdW relaxation in VASP, 5 runs (5 to 10 atoms): 93 to 273 s each on 8 vCPUs (AMD EPYC).", "optB86b-vdW relaxation in VASP, 5 runs (10 atoms): 372 to 517 s each on 16 vCPUs (AMD EPYC, Intel Xeon).", "optB86b-vdW single point and bands in VASP, 2 runs (10 atoms): 120 to 171 s each on 16 vCPUs (AMD EPYC).", "optB86b-vdW single points in VASP, 2 runs (10 atoms): 422 to 566 s each on 8 vCPUs (AMD EPYC, Intel Xeon).", "LDA relaxation in VASP, 5 runs (5 to 10 atoms): 36 to 225 s each on 8 vCPUs (AMD EPYC, Intel Xeon).", "LDA relaxation in VASP, 5 runs (10 atoms): 292 to 512 s each on 16 vCPUs (AMD EPYC, Intel Xeon).", "LDA single point and bands in VASP, 2 runs (10 atoms): 104 to 108 s each on 16 vCPUs (AMD EPYC).", "LDA single points in VASP, 2 runs (10 atoms): 445 to 629 s each on 8 vCPUs (AMD EPYC).", "HSE06-D3(BJ) single point in VASP, 4 runs (10 atoms): 332 to 689 s each on 32 vCPUs (AMD EPYC).", "r²SCAN+rVV10 single points with spin in VASP, 2 runs (10 atoms): 442 to 684 s each on 16 vCPUs (AMD EPYC, Intel Xeon).", "r²SCAN+rVV10 single points of the layers, together and alone, in VASP, 2 runs (10 atoms): 285 to 355 s each on 16 vCPUs (AMD EPYC, Intel Xeon)."]}